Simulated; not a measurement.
{"material": "amorphous SiO₂/largely crystalline HfO₂ with an oxide layer of Rb", "family": "dipole layers between amorphous silica and largely crystalline hafnia", "design": {"dopant": "Rb", "codopant": null, "share": 50}, "added_cations_1e14_per_cm2": {"Rb": 7.26}, "method": "Learned potentials made this structure. NEP89 quenched the two films, and PET-MAD relaxed them, and then, with every mass set to 25 u, melted the middle of the stack at 5000 K, held it at 3200 K for 4.5 ps, cooled it to 1400 K in 9 ps and then to 100 K, and relaxed it. r²SCAN at 500 eV (PAW, Γ point, dipole correction) then relaxed it for up to 12 steps, towards 0.12 eV/Å. Atoms tagged 0 stayed where the potentials put them, and those tagged 2 moved as one body. The undoped stacks' and crystalline oxides' values were calculated beforehand in the DFT code, with the same PAW files. A threshold shift is the vacuum step of a blank, which is the same stack with a layer of HfO₂, less this stack's.", "check_against_measurements": "This method missed its check: for six elements, differences between mean shifts were 0.32 V off, where 0.25 was allowed and predicting no change gives 0.44. That supports a large change's direction, and not its size. The other quantities are unchecked. No measured shift was compared for Rb.", "limits": "There is no silicon channel, gate metal or fixed charge, and the layer was put at the interface by hand. The potentials have no explicit long-range electrostatics. PET-MAD's energies favour large dipoles more than r²SCAN's do, so it probably exaggerates differences between layers. The slab's free faces can set its gap. The melt's height is fixed by an assumed volume for each oxide, which the added thickness mostly repeats.", "note": "This is one small glass. Its step scatters from glass to glass by 0.6 to 1.2 V, depending on the layer, so only the mean of many is a prediction. A state's shares are as the DFT code divides it among the atoms, and another division would give other shares.", "zero_of_the_shifts": "The blank only adds HfO₂ to HfO₂, which should shift nothing, yet its vacuum step lies 0.26 ± 0.05 V from that of the stack with no layer, for an unknown cause. So the zero of these shifts is unsure by about that much, and those from the blank were mostly more negative than the measured ones.", "threshold_shift_of_all_cells_V": {"mean": -2.166, "standard_error": 0.126, "cells": 112, "mean_from_the_stack_with_no_layer": -1.906}, "r2SCAN": {"vacuum_step_hafnia_less_silica_eV": 0.136, "slab_gap_eV": 3.314, "highest_filled_state_shares": {"O": 0.93, "Si": 0.05, "Hf": 0.01, "Rb": 0.01}, "lowest_empty_state_shares": {"O": 0.61, "Si": 0.18, "Hf": 0.01, "Rb": 0.2}, "threshold_shift_V": -1.776, "largest_force_left_eV_per_angstrom": 0.091, "dopants": {"Rb": {"effective_coordination_number": 5.21, "oxygen_bond_angstrom": 2.91, "share_of_its_oxygens_on_Si": 0.59, "share_of_its_oxygens_on_Hf": 0.44}}, "Si_O_Si_bridges": 47, "oxygens_on_one_Si": 3, "O_O_bonds": 0}, "HSE06_on_that_structure": {"vacuum_step_hafnia_less_silica_eV": 0.005, "slab_gap_eV": 4.279}, "structure_from_the_learned_potentials": {"cell_angstrom": [10.5, 10.5, 29.0], "elements": "O O Si O Si O Si O O O O Si O Si O O Si O O O O O O Si O O O O Si O O O Si Si Si O O Si O O Si O Si O O Si Si O O Si O Si Si O Si Si O O O O O O O O O O O Si O O Si Si O O Hf Hf O O O Hf Hf O O O O Hf Hf O Hf O Hf Hf O O O O O O O Hf Hf O O O O O O O O O Hf Hf O O O Hf Hf O O Hf O Hf O O O O Hf O Hf Hf O Hf Hf O O O O O Hf O Hf O O O Rb O Rb Rb Rb Rb O Rb Rb O O Rb", "tags": "000011001110110101010000001100001000010110110011101011110100011001001010111221221112122122212111212211112111122112121222212221112221122212121221111111111111", "positions_angstrom": [[2.664, 7.051, 7.24], [5.564, 3.476, 7.712], [6.219, 0.589, 6.742], [2.446, 10.055, 8.652], [4.125, 4.15, 11.581], [8.622, 10.114, 9.612], [6.163, 3.412, 6.211], [1.375, 8.033, 5.208], [0.552, 5.683, 11.096], [6.649, 6.427, 9.777], [10.071, 8.259, 11.588], [8.824, 4.387, 7.029], [4.721, 5.686, 11.558], [6.253, 3.04, 13.716], [7.292, 1.156, 7.854], [2.459, 4.044, 11.834], [5.41, 6.345, 5.718], [4.074, 7.163, 9.552], [6.736, 7.254, 5.409], [0.415, 10.092, 10.153], [0.376, 8.959, 7.459], [8.032, 5.595, 7.709], [9.531, 3.603, 8.27], [0.558, 3.048, 8.292], [3.46, 4.846, 8.29], [6.916, 9.828, 6.007], [6.522, 4.542, 14.334], [6.21, 0.174, 10.248], [0.179, 8.973, 5.861], [4.008, 6.889, 5.024], [3.392, 2.081, 8.312], [5.607, 4.732, 5.394], [0.931, 4.087, 11.154], [7.649, 8.38, 6.199], [3.836, 6.4, 8.167], [9.908, 4.815, 5.889], [5.872, 1.86, 5.745], [9.416, 9.824, 11.067], [5.21, 6.528, 7.316], [1.217, 7.738, 9.557], [8.844, 2.208, 11.731], [7.77, 8.082, 7.81], [5.299, 6.876, 10.571], [9.203, 6.796, 9.67], [9.162, 8.438, 5.562], [3.307, 0.58, 7.69], [7.879, 6.781, 8.757], [9.588, 0.772, 11.986], [10.108, 3.357, 11.843], [0.934, 4.253, 5.783], [4.911, 3.317, 12.696], [4.21, 3.451, 8.576], [7.527, 0.78, 9.45], [5.435, 10.262, 12.787], [1.047, 9.257, 8.922], [6.342, 9.714, 11.64], [0.987, 2.714, 5.162], [4.477, 3.422, 10.175], [1.383, 4.032, 7.313], [1.86, 5.415, 5.15], [4.829, 0.07, 7.438], [1.147, 3.232, 9.782], [8.107, 2.102, 10.269], [2.594, 0.757, 6.235], [7.766, 3.491, 6.23], [7.704, 2.728, 12.79], [0.278, 0.039, 5.354], [2.464, 6.873, 5.62], [5.651, 8.176, 11.404], [0.528, 1.597, 7.543], [0.054, 7.137, 10.5], [1.073, 1.298, 6.013], [7.488, 7.581, 19.565], [1.617, 3.314, 16.58], [8.97, 5.14, 19.785], [2.472, 8.764, 23.556], [1.002, 8.767, 22.162], [4.48, 0.011, 20.295], [8.973, 8.775, 21.955], [2.474, 1.762, 23.555], [8.848, 8.925, 19.837], [10.077, 1.814, 18.186], [7.602, 5.368, 18.294], [1.327, 0.015, 23.976], [5.855, 1.931, 14.722], [2.473, 5.26, 23.553], [10.39, 3.513, 22.44], [2.482, 3.615, 19.736], [7.727, 5.266, 23.54], [3.771, 7.013, 23.925], [5.136, 7.015, 22.45], [3.752, 1.88, 19.77], [3.77, 0.013, 23.93], [10.179, 3.493, 20.317], [10.057, 8.636, 18.232], [7.848, 0.104, 19.356], [8.973, 1.765, 21.958], [7.248, 3.276, 16.853], [1.005, 5.263, 22.157], [5.134, 0.014, 22.452], [3.544, 5.347, 19.783], [4.969, 2.059, 18.213], [4.886, 8.556, 18.133], [2.168, 1.313, 18.668], [3.719, 8.768, 21.969], [10.419, 5.233, 18.412], [2.423, 5.855, 18.113], [7.713, 3.303, 19.845], [4.944, 3.585, 20.345], [6.249, 8.766, 22.156], [5.137, 3.514, 22.449], [7.544, 5.126, 16.036], [10.047, 6.972, 20.322], [6.251, 1.763, 22.163], [2.09, 8.923, 18.623], [10.392, 7.015, 22.438], [3.742, 8.685, 19.775], [9.024, 7.018, 23.908], [6.58, 0.012, 23.974], [7.726, 8.766, 23.541], [8.977, 5.266, 21.955], [6.089, 6.985, 18.318], [1.326, 3.515, 23.976], [9.022, 0.017, 23.918], [3.723, 1.761, 21.969], [2.351, 7.017, 20.336], [0.754, 10.454, 18.091], [6.556, 6.883, 16.349], [7.728, 1.763, 23.545], [10.388, 0.017, 22.442], [3.771, 3.51, 23.925], [8.961, 1.686, 19.862], [1.018, 3.382, 18.347], [6.251, 5.266, 22.155], [6.582, 3.518, 23.971], [1.329, 7.012, 23.971], [4.914, 6.976, 20.255], [9.021, 3.516, 23.911], [1.034, 7.082, 18.852], [3.723, 5.26, 21.969], [6.235, 3.588, 18.529], [1.005, 1.766, 22.16], [6.582, 7.016, 23.969], [10.276, 0.035, 20.316], [10.104, 8.157, 15.207], [4.997, 5.21, 18.254], [5.131, 8.094, 14.361], [9.924, 2.4, 15.225], [3.364, 0.758, 11.26], [6.698, 0.386, 16.781], [7.924, 9.404, 11.892], [3.359, 1.224, 15.922], [3.596, 4.854, 15.831], [9.168, 5.499, 15.196], [0.82, 10.435, 16.226], [8.285, 5.742, 12.532]]}, "structure_after_r2SCAN": {"cell_angstrom": [10.5, 10.5, 29.0], "elements": "O O Si O Si O Si O O O O Si O Si O O Si O O O O O O Si O O O O Si O O O Si Si Si O O Si O O Si O Si O O Si Si O O Si O Si Si O Si Si O O O O O O O O O O O Si O O Si Si O O Hf Hf O O O Hf Hf O O O O Hf Hf O Hf O Hf Hf O O O O O O O Hf Hf O O O O O O O O O Hf Hf O O O Hf Hf O O Hf O Hf O O O O Hf O Hf Hf O Hf Hf O O O O O Hf O Hf O O O Rb O Rb Rb Rb Rb O Rb Rb O O Rb", "tags": "000011001110110101010000001100001000010110110011101011110100011001001010111221221112122122212111212211112111122112121222212221112221122212121221111111111111", "positions_angstrom": [[2.664, 7.051, 7.24], [5.564, 3.476, 7.712], [6.219, 0.589, 6.742], [2.446, 10.055, 8.652], [4.218, 4.166, 11.575], [8.615, 10.051, 9.591], [6.163, 3.412, 6.211], [1.375, 8.033, 5.208], [0.609, 5.68, 11.054], [6.669, 6.474, 9.772], [10.086, 8.247, 11.556], [8.824, 4.387, 7.029], [4.777, 5.709, 11.527], [6.479, 3.136, 13.622], [7.292, 1.156, 7.854], [2.548, 4.06, 11.805], [5.41, 6.345, 5.718], [4.078, 7.174, 9.54], [6.736, 7.254, 5.409], [0.406, 10.094, 10.133], [0.376, 8.959, 7.459], [8.032, 5.595, 7.709], [9.531, 3.603, 8.27], [0.558, 3.048, 8.292], [3.46, 4.846, 8.29], [6.916, 9.828, 6.007], [6.758, 4.635, 14.222], [6.252, 0.23, 10.269], [0.179, 8.973, 5.861], [4.008, 6.889, 5.024], [3.392, 2.081, 8.312], [5.607, 4.732, 5.394], [1.022, 4.095, 11.135], [7.649, 8.38, 6.199], [3.836, 6.4, 8.167], [9.908, 4.815, 5.889], [5.872, 1.86, 5.745], [9.41, 9.804, 11.055], [5.21, 6.528, 7.316], [1.248, 7.746, 9.539], [8.958, 2.214, 11.653], [7.77, 8.082, 7.81], [5.312, 6.923, 10.564], [9.249, 6.784, 9.629], [9.162, 8.438, 5.562], [3.307, 0.58, 7.69], [7.9, 6.788, 8.756], [9.608, 0.746, 11.963], [10.25, 3.304, 11.813], [0.934, 4.253, 5.783], [5.026, 3.384, 12.712], [4.21, 3.451, 8.576], [7.57, 0.766, 9.439], [5.436, 10.317, 12.789], [1.05, 9.261, 8.919], [6.346, 9.749, 11.653], [0.987, 2.714, 5.162], [4.531, 3.424, 10.165], [1.383, 4.032, 7.313], [1.86, 5.415, 5.15], [4.829, 0.07, 7.438], [1.206, 3.242, 9.75], [8.252, 2.076, 10.178], [2.594, 0.757, 6.235], [7.766, 3.491, 6.23], [7.816, 2.846, 12.61], [0.278, 0.039, 5.354], [2.464, 6.873, 5.62], [5.64, 8.242, 11.364], [0.528, 1.597, 7.543], [0.089, 7.129, 10.475], [1.073, 1.298, 6.013], [8.163, 7.763, 19.231], [2.173, 3.514, 16.242], [9.619, 5.314, 19.462], [3.135, 8.943, 23.23], [1.664, 8.946, 21.836], [5.133, 0.181, 19.957], [9.635, 8.954, 21.629], [3.137, 1.941, 23.229], [9.511, 9.103, 19.536], [10.721, 1.98, 17.862], [8.216, 5.526, 17.983], [1.989, 0.194, 23.651], [6.237, 1.976, 14.615], [3.136, 5.439, 23.227], [11.052, 3.692, 22.114], [3.135, 3.795, 19.398], [8.389, 5.444, 23.214], [4.434, 7.191, 23.6], [5.799, 7.193, 22.124], [4.381, 2.046, 19.454], [4.433, 0.192, 23.605], [10.838, 3.671, 19.979], [10.701, 8.817, 17.918], [8.5, 0.28, 19.064], [9.636, 1.943, 21.632], [7.897, 3.382, 16.573], [1.668, 5.441, 21.831], [5.797, 0.193, 22.127], [4.198, 5.517, 19.456], [5.596, 2.218, 17.909], [5.521, 8.715, 17.78], [2.804, 1.49, 18.341], [4.381, 8.947, 21.644], [11.047, 5.412, 18.086], [3.059, 6.031, 17.792], [8.366, 3.476, 19.536], [5.591, 3.764, 20.018], [6.911, 8.944, 21.831], [5.8, 3.692, 22.124], [8.037, 5.235, 15.755], [10.708, 7.15, 19.997], [6.913, 1.941, 21.837], [2.748, 9.112, 18.31], [11.054, 7.193, 22.113], [4.404, 8.864, 19.45], [9.686, 7.196, 23.582], [7.243, 0.191, 23.649], [8.388, 8.944, 23.216], [9.639, 5.445, 21.629], [6.746, 7.145, 18.025], [1.989, 3.693, 23.651], [9.684, 0.196, 23.592], [4.385, 1.94, 21.643], [3.019, 7.192, 20.015], [1.389, 10.622, 17.768], [7.225, 7.104, 16.048], [8.391, 1.942, 23.22], [11.051, 0.196, 22.117], [4.433, 3.688, 23.6], [9.613, 1.864, 19.546], [1.648, 3.56, 18.037], [6.913, 5.444, 21.83], [7.244, 3.696, 23.645], [1.991, 7.19, 23.645], [5.584, 7.15, 19.912], [9.684, 3.695, 23.585], [1.695, 7.272, 18.545], [4.385, 5.439, 21.644], [6.859, 3.738, 18.244], [1.667, 1.944, 21.835], [7.245, 7.195, 23.644], [10.937, 0.216, 19.979], [10.21, 8.299, 15.097], [5.638, 5.368, 17.903], [5.194, 8.612, 14.88], [10.408, 2.562, 15.013], [3.28, 0.747, 11.382], [7.283, 0.522, 16.58], [7.927, 9.396, 11.889], [3.842, 1.472, 15.589], [4.09, 5.108, 15.467], [9.589, 5.516, 14.776], [1.409, 10.548, 15.898], [8.263, 5.931, 12.366]]}, "run_times": ["melt and quench of 2 cells with the learned potential PET-MAD, 64 runs (156 atoms): 2,021 to 5,232 s each on 4 vCPUs (AMD EPYC, Intel Xeon).", "r²SCAN relaxation, 121 runs (156 atoms): 140 to 1,164 s each on 16 vCPUs (AMD EPYC, Intel Xeon).", "HSE06 single point, 4 runs (156 atoms): 389 to 1,005 s each on 16 vCPUs (AMD EPYC, Intel Xeon)."]}